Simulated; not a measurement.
{"formula": "La3PdGe2", "space_group": "Pnma", "property": "orbital make-up of the electronic states", "method": {"name": "r²SCAN, with Löwdin's projections of the states", "program": "our DFT code", "known_error": "In our tests on 61 crystals, our DFT code and VASP agreed within 0.05 eV on a centre and 1 point on a share nine times in ten, but another choice of orbitals often changes a share by 10 to 60% of itself, and typically moves a centre by 0.1 eV, or by 0.3 for an early metal's d and 0.7 for a metal's p."}, "notes": ["Our DFT code projects the states on free atoms' orbitals, made orthogonal by Löwdin's method, and our own script averages over energy, so counts and shares are approximate.", "A shell's centre is the mean energy of the middle 80% of its filled states, over all its element's atoms, and its marks are the means around their 10% and 90% points. Its count includes its share of the bonds, so a formally empty shell has one too.", "Energies are from the Fermi level, and states are counted down to −12 eV, or −17 for La 5d, Ge 4s and Ge 4p. A shell may have gaps between its marks, so its centre is a mean and needn't be a level. Weight in a distant band can pull a mark far out, and the centre too.", "Densities of states are of both spins, and are converged to about 5%, except beside narrow peaks and in dips. Those at the Fermi level are averaged over about 0.1 eV, so beside a steep edge they take in its tail.", "The rest of the states lies in shells that aren't named, such as most elements' outer s, or in no orbital, as between the atoms. Most metals' empty p shells aren't projected on, so their neighbours' counts and shares take in part of that weight.", "The d shell of La is wide enough to take in part of the neighbours' states, so its weight in the filled states and at the Fermi level can be too high.", "The f shell of La is empty in the free atom, so its count is mixed in from other states, and its weight in the filled states and at the Fermi level depends much on the projection.", "The remaining notes are on the crystal's structure and ground state.", "r²SCAN can give a metal moments that are too large, or that the real one lacks, and can choose the wrong order."], "caution": "The crystal's structure or ground state is in some doubt; see the notes after the results.", "structure": {"cell": {"a": 12.162, "b": 4.472, "c": 12.121}, "sites": [["La", "4c", 0.0568, 0.25, 0.1308], ["La", "4c", 0.2184, 0.25, 0.8081], ["La", "4c", 0.3788, 0.25, 0.0566], ["Pd", "4c", 0.125, 0.25, 0.3736], ["Ge", "4c", 0.3093, 0.25, 0.4982], ["Ge", "4c", 0.4829, 0.25, 0.8115]], "relaxed_in": "r²SCAN", "starting_structure": "a calculated one from the Alexandria database"}, "values": {"filled_shells": {"La 5d": {"electrons_per_atom": 2.0, "centre_eV": -1.93, "lower_mark_eV": -6.0, "upper_mark_eV": -0.5}, "La 4f": {"electrons_per_atom": 0.2, "centre_eV": -1.5, "lower_mark_eV": -4.4, "upper_mark_eV": -0.3}, "Pd 4d": {"electrons_per_atom": 9.2, "centre_eV": -3.58, "lower_mark_eV": -4.0, "upper_mark_eV": -2.4}, "Ge 4s": {"electrons_per_atom": 1.4, "centre_eV": -8.11, "lower_mark_eV": -8.5, "upper_mark_eV": -5.9}, "Ge 4p": {"electrons_per_atom": 3.0, "centre_eV": -1.74, "lower_mark_eV": -3.7, "upper_mark_eV": -0.7}}, "states_at_the_fermi_level_per_eV_per_atom": 0.37, "mean_states_per_eV_per_atom_in_ranges_from_the_fermi_level": {"−1.5 to 0 eV": 0.79, "−0.3 to 0 eV": 0.42, "0 to 0.3 eV": 0.61, "0 to 1.5 eV": 0.82}, "shares_at_the_fermi_level_percent": {"La 5d": 65, "Ge 4p": 14, "La 4f": 6, "Pd 4d": 5, "Ge 4s": 1, "the rest": 10}, "states_at_the_fermi_level_per_eV_per_atom_of_its_element": {"La 5d": 0.48, "La 4f": 0.045, "Pd 4d": 0.11, "Ge 4s": 0.008, "Ge 4p": 0.16}}, "ground_state": {"method": "r²SCAN", "program": "our DFT code", "energy_above_hull_meV_per_atom": 7, "magnetic_order": "ferromagnetic", "kind_of_order_is_decided_in_this_method": false}, "notes_on_the_results": {"notes": ["Within 1.5 eV of the Fermi level the density of states, per eV and atom and averaged over about 0.1 eV, is highest (1.32) at −1.20 eV. It stays above half of that from −1.83 to −0.68 eV, which reaches beyond those 1.5 eV. Within 1.5 eV of the Fermi level it is lowest (0.35) at −0.05 eV.", "The remaining notes are on the crystal's structure and ground state.", "The magnetic order is undecided, since a rougher run with opposed spins, which are slight within the atomic spheres, ended near or below parallel spins and wasn't followed up."]}, "run_times": {"this_property": ["Our DFT code, r²SCAN single point with density of states (24 atoms, 72 k-points, 540-point k-mesh for the density of states, spin-polarised): 4.9 min on 16 vCPUs (AMD EPYC)."]}}